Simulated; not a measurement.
{"material": "Rh(001) on Al₂SiO₅(001) (andalusite structure)", "family": "metal films on oxides and halides", "design": {"metal": "Rh(001)", "substrate": "Al2SiO5(001)"}, "interface": "Rh(001) on Al₂SiO₅(001) (andalusite structure)", "metal_structure": "fcc", "model": "A clean film on a clean face, at 0 K. It is strained to a common cell with at least six of its atoms to a layer, and never to a smaller one or a multiple of that, even where the two lattices match, so it usually meets the face at many different sites. The work of adhesion is the work to part them, or twice the metal's surface energy if that is less. The contact angle follows from it by the Young–Dupré equation.", "method": "r²SCAN+rVV10 with PAW at 450 eV, in the DFT code. The learned potential PET-MAD searched for the face's reconstruction and the film's placing, and DFT relaxed the lowest that it found, with the ceramic's lower half held and the film's outer layers rigid. There is no dipole correction. Each material's crystal and surface energy, and an insulator's band edges, were calculated once beforehand, and aren't among this design's timed runs.", "check_against_measurements": {"summary": "The work of adhesion was compared with published wetting, mostly read at second hand (Harding 1970, Ogino 1973, Li 1992, Gladkikh 2015, and others). Nearly all is of liquid drops, whose works were divided by 0.78, the median ratio of the liquids' measured tensions to the calculated surface energies. On 46 pairs, changes were 0.73 J/m² off, against 0.84 for predicting none, but changes of substrate alone were no better than predicting none, and Fe, Co and Ni on silica came out about 1 J/m² too low. So the least change is supported only for a change of metal. A single contact angle, fitted to all pairs, does better, at 0.60. Pairs that reacted in the laboratory were left out, though some are allowed here, such as Ti on MgO. The angle was not scored, and the height and the barrier are unchecked. Three pairs that were found later, on Y₂O₃ and BaTiO₃, were missed by 0.4 to 0.6 J/m², and leave those figures nearly as they are. Only 16 of the listed crystals were compared, so the rest are unchecked, as are films of Sb, Bi and compounds.", "properties": {"work of adhesion": {"bar": "missed, with an error in a change of 0.73 J/m² where at most 0.45 was allowed, and 73% of signs right where 80% were needed", "least_change_taken_as_resolved": "0.8 J/m²"}}, "failed": {"a work of adhesion's change between two substrates": "an error in a change of 0.68 J/m², against a bar of 0.45 and 0.60 for predicting no change"}}, "known_limit": "The work to part is the strained film's, while the metal's surface energy is the unstrained one. The contact angle, the cap on the work of adhesion and any interface energy therefore mix the two, and may be biased where the strain changes the film's area by over 5%, as it does in this cell. The size of that bias wasn't calculated.", "work_of_adhesion_J_per_m2": 1.22, "work_to_part_J_per_m2": 1.22, "work_to_part_before_sides_relax_J_per_m2": 2.01, "work_to_part_by_PET_MAD_J_per_m2": 0.76, "given_back_as_sides_relax_J_per_m2": {"film": 0.04, "ceramic": 0.75}, "contact_angle_degrees": 127, "metal_surface_energy_J_per_m2": 3.08, "ceramic_surface_energy_mean_of_both_faces_J_per_m2": 1.87, "first_layer_above_highest_ceramic_atom_angstrom": 1.69, "first_layer_to_nearest_ceramic_atom": {"Rh–Al": {"least_angstrom": 2.45, "mean_angstrom": 3.36, "film_atoms": 9, "film_atoms_near_the_least": 3, "near_means_within_angstrom": 0.35}, "Rh–O": {"least_angstrom": 2.06, "mean_angstrom": 2.8, "film_atoms": 9, "film_atoms_near_the_least": 3, "near_means_within_angstrom": 0.35}, "Rh–Si": {"least_angstrom": 3.26, "mean_angstrom": 3.81, "film_atoms": 9, "film_atoms_near_the_least": 3, "near_means_within_angstrom": 0.35}}, "in_the_top_angstrom_of_a_cell_of_the_bare_face": "2 O and 1 Al", "area_angstrom2": 61.2, "film_principal_strains": [-0.0195, -0.0333], "angle_as_laid_between_film_shortest_in_plane_bond_and_face_shortest_repeat_degrees": 0.0, "k_mesh": [3, 3, 1], "electron_barrier_with_HSE06_edges_eV": 3.89, "ceramic_HSE06_gap_on_its_mesh_eV": 6.85, "barrier_range_over_the_middle_atoms_eV": 0.48, "barrier_definition": "The bulk's HSE06 conduction edge, lined up on the electrostatic potential at the slab's middle atoms, less the slab's r²SCAN+rVV10 Fermi level. The range is the span of those atoms' line-ups. That span is between single sites of a thin, relaxed slab, and isn't the mean's error. In 173 test designs the innermost atoms alone moved the mean by at most about 0.25 eV.", "bulk_HSE06_and_r2SCAN_edges_seconds_on_16_CPUs": 148, "crystals": ["Al₂SiO₅ is indexed in Pnnm, with a = 7.768 Å, b = 7.879 Å, c = 5.551 Å, as DFT relaxed it. It started from the Crystallography Open Database's entry 2101671, which PET-MAD relaxed first."], "structure_relaxed_by_PET_MAD": {"cell_angstrom": [[7.768, 0.0, 0.0], [0.0, 7.879, 0.0], [0.0, 0.0, 29.585]], "elements": ["Al", "O", "O", "Al", "Al", "Si", "Si", "O", "O", "O", "O", "O", "O", "O", "O", "Al", "Al", "O", "O", "Al", "Al", "Si", "Si", "O", "O", "O", "O", "O", "O", "O", "O", "Al", "Al", "O", "O", "Al", "Al", "Si", "Si", "O", "O", "O", "O", "O", "O", "O", "O", "Al", "Al", "O", "O", "Al", "Al", "Si", "Si", "O", "O", "O", "O", "O", "O", "O", "O", "Al", "Rh", "Rh", "Rh", "Rh", "Rh", "Rh", "Rh", "Rh", "Rh", "Rh", "Rh", "Rh", "Rh", "Rh", "Rh", "Rh", "Rh", "Rh", "Rh", "Rh", "Rh", "Rh", "Rh", "Rh", "Rh", "Rh", "Rh", "Rh", "Rh", "Rh", "Rh", "Rh", "Rh", "Rh", "Rh", "Rh"], "positions_angstrom": [[3.882, 3.94, 5.781], [5.34, 4.949, 5.5], [2.424, 2.93, 5.5], [4.742, 1.068, 7.112], [3.022, 6.811, 7.112], [5.856, 5.852, 6.768], [1.908, 2.027, 6.769], [4.606, 2.804, 6.947], [3.159, 5.075, 6.948], [4.769, 7.152, 6.786], [2.995, 0.728, 6.786], [7.257, 6.596, 6.926], [0.507, 1.283, 6.926], [2.207, 2.88, 8.186], [5.558, 5.0, 8.186], [3.883, 3.939, 8.313], [7.766, 7.879, 8.181], [5.929, 0.99, 8.385], [1.835, 6.888, 8.385], [1.029, 2.822, 9.602], [6.737, 5.057, 9.601], [1.882, 5.896, 9.686], [5.884, 1.982, 9.685], [0.576, 1.08, 9.642], [7.191, 6.799, 9.642], [0.799, 4.712, 9.605], [6.967, 3.167, 9.603], [3.291, 5.039, 9.689], [4.476, 2.84, 9.689], [1.781, 6.835, 10.994], [5.987, 1.044, 10.994], [0.0, 0.0, 11.006], [3.884, 3.94, 11.097], [5.665, 4.984, 11.109], [2.103, 2.895, 11.109], [4.91, 1.105, 12.484], [2.879, 6.785, 12.443], [5.804, 5.906, 12.44], [1.969, 1.97, 12.446], [4.493, 2.863, 12.442], [3.3, 5.014, 12.44], [4.7, 7.091, 12.512], [3.084, 0.793, 12.462], [7.179, 6.805, 12.436], [0.576, 1.097, 12.436], [2.016, 2.892, 13.794], [5.811, 4.94, 13.759], [3.898, 3.924, 13.842], [7.73, 0.028, 13.842], [6.055, 1.075, 13.953], [1.708, 6.81, 13.84], [0.963, 2.837, 15.27], [6.89, 5.018, 15.17], [2.078, 5.865, 15.125], [5.716, 1.991, 15.299], [0.64, 1.088, 15.234], [7.144, 6.776, 15.25], [0.917, 4.684, 15.253], [6.894, 3.184, 15.435], [3.486, 5.178, 15.076], [4.339, 2.733, 15.118], [1.887, 6.855, 16.402], [5.736, 1.069, 16.649], [8.071, -0.157, 16.467], [9.551, 11.457, 18.265], [9.602, 8.922, 18.381], [9.593, 14.065, 18.354], [6.965, 11.592, 18.322], [7.023, 8.94, 18.315], [6.968, 14.142, 18.359], [12.144, 11.565, 18.338], [12.126, 8.93, 18.282], [12.197, 14.15, 18.357], [10.856, 12.863, 20.251], [10.88, 10.241, 20.247], [10.883, 7.616, 20.229], [8.278, 12.851, 20.231], [8.271, 10.223, 20.229], [8.273, 7.612, 20.231], [5.671, 12.834, 20.274], [5.674, 10.242, 20.256], [5.685, 7.603, 20.251], [9.566, 11.54, 22.191], [9.566, 8.914, 22.191], [9.566, 14.166, 22.191], [6.976, 11.54, 22.191], [6.976, 8.914, 22.191], [6.976, 14.166, 22.191], [12.155, 11.54, 22.191], [12.155, 8.914, 22.191], [12.155, 14.166, 22.191], [10.86, 12.853, 24.085], [10.86, 10.227, 24.085], [10.86, 7.6, 24.085], [8.271, 12.853, 24.085], [8.271, 10.227, 24.085], [8.271, 7.6, 24.085], [5.682, 12.853, 24.085], [5.682, 10.227, 24.085], [5.682, 7.6, 24.085]]}, "structure_relaxed_by_DFT": {"cell_angstrom": [[7.768, 0.0, 0.0], [0.0, 7.879, 0.0], [0.0, 0.0, 29.585]], "elements": ["Al", "O", "O", "Al", "Al", "Si", "Si", "O", "O", "O", "O", "O", "O", "O", "O", "Al", "Al", "O", "O", "Al", "Al", "Si", "Si", "O", "O", "O", "O", "O", "O", "O", "O", "Al", "Al", "O", "O", "Al", "Al", "Si", "Si", "O", "O", "O", "O", "O", "O", "O", "O", "Al", "Al", "O", "O", "Al", "Al", "Si", "Si", "O", "O", "O", "O", "O", "O", "O", "O", "Al", "Rh", "Rh", "Rh", "Rh", "Rh", "Rh", "Rh", "Rh", "Rh", "Rh", "Rh", "Rh", "Rh", "Rh", "Rh", "Rh", "Rh", "Rh", "Rh", "Rh", "Rh", "Rh", "Rh", "Rh", "Rh", "Rh", "Rh", "Rh", "Rh", "Rh", "Rh", "Rh", "Rh", "Rh", "Rh", "Rh"], "positions_angstrom": [[3.882, 3.94, 5.781], [5.34, 4.949, 5.5], [2.424, 2.93, 5.5], [4.742, 1.068, 7.112], [3.022, 6.811, 7.112], [5.856, 5.852, 6.768], [1.908, 2.027, 6.769], [4.606, 2.804, 6.947], [3.159, 5.075, 6.948], [4.769, 7.152, 6.786], [2.995, 0.728, 6.786], [7.257, 6.596, 6.926], [0.507, 1.283, 6.926], [2.207, 2.88, 8.186], [5.558, 5.0, 8.186], [3.883, 3.939, 8.313], [7.766, 7.879, 8.181], [5.929, 0.99, 8.385], [1.835, 6.888, 8.385], [1.029, 2.822, 9.602], [6.737, 5.057, 9.601], [1.882, 5.896, 9.686], [5.884, 1.982, 9.685], [0.576, 1.08, 9.642], [7.191, 6.799, 9.642], [0.799, 4.712, 9.605], [6.967, 3.167, 9.603], [3.291, 5.039, 9.689], [4.476, 2.84, 9.689], [1.781, 6.835, 10.994], [5.987, 1.044, 10.994], [0.0, 0.0, 11.006], [3.884, 3.94, 11.097], [5.665, 4.984, 11.109], [2.103, 2.895, 11.109], [4.908, 1.109, 12.48], [2.884, 6.78, 12.442], [5.804, 5.907, 12.438], [1.97, 1.962, 12.434], [4.488, 2.862, 12.439], [3.309, 5.018, 12.433], [4.7, 7.093, 12.51], [3.088, 0.787, 12.456], [7.179, 6.804, 12.43], [0.576, 1.093, 12.429], [2.019, 2.896, 13.77], [5.805, 4.933, 13.751], [3.908, 3.931, 13.838], [7.732, 0.022, 13.837], [6.051, 1.078, 13.938], [1.707, 6.809, 13.827], [0.942, 2.833, 15.201], [6.891, 5.023, 15.149], [2.079, 5.862, 15.113], [5.707, 1.994, 15.28], [0.631, 1.092, 15.216], [7.153, 6.773, 15.231], [0.917, 4.675, 15.249], [6.888, 3.184, 15.43], [3.49, 5.182, 15.068], [4.328, 2.736, 15.117], [1.889, 6.864, 16.383], [5.73, 1.078, 16.636], [8.069, -0.153, 16.457], [9.549, 11.513, 18.299], [9.588, 8.952, 18.37], [9.58, 14.098, 18.342], [6.965, 11.591, 18.314], [7.009, 8.94, 18.297], [6.978, 14.162, 18.384], [12.135, 11.56, 18.318], [12.121, 8.929, 18.241], [12.173, 14.158, 18.367], [10.855, 12.866, 20.245], [10.881, 10.242, 20.234], [10.879, 7.622, 20.22], [8.279, 12.864, 20.236], [8.261, 10.23, 20.223], [8.262, 7.624, 20.23], [5.673, 12.834, 20.251], [5.676, 10.244, 20.251], [5.681, 7.609, 20.241], [9.564, 11.548, 22.184], [9.564, 8.922, 22.184], [9.564, 14.175, 22.184], [6.974, 11.548, 22.184], [6.974, 8.922, 22.184], [6.974, 14.175, 22.184], [12.153, 11.548, 22.184], [12.153, 8.922, 22.184], [12.153, 14.175, 22.184], [10.858, 12.862, 24.079], [10.858, 10.235, 24.079], [10.858, 7.609, 24.079], [8.269, 12.862, 24.079], [8.269, 10.235, 24.079], [8.269, 7.609, 24.079], [5.679, 12.862, 24.079], [5.679, 10.235, 24.079], [5.679, 7.609, 24.079]]}, "run_times": ["search of a film's placings with PET-MAD (100 atoms): 68 s on 16 vCPUs (AMD EPYC).", "r²SCAN+rVV10 relaxation of a slab, 5 runs (36 to 100 atoms): 16 to 136 s each on 16 vCPUs (AMD EPYC).", "r²SCAN+rVV10 levels of a slab (100 atoms): 55 s on 16 vCPUs (AMD EPYC)."]}